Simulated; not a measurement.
{"material": "amorphous SiO₂/largely crystalline HfO₂ with an oxide layer of 50% Ga and 50% Ti", "family": "dipole layers between amorphous silica and largely crystalline hafnia", "design": {"dopant": "Ga", "codopant": "Ti", "share": 50}, "added_cations_1e14_per_cm2": {"Ga": 3.63, "Ti": 3.63}, "method": "Learned potentials made this structure. NEP89 quenched the two films, and PET-MAD relaxed them, and then, with every mass set to 25 u, melted the middle of the stack at 5000 K, held it at 3200 K for 4.5 ps, cooled it to 1400 K in 9 ps and then to 100 K, and relaxed it. r²SCAN at 500 eV (PAW, Γ point, dipole correction) then relaxed it for up to 12 steps, towards 0.12 eV/Å. Atoms tagged 0 stayed where the potentials put them, and those tagged 2 moved as one body. The undoped stacks' and crystalline oxides' values were calculated beforehand in the DFT code, with the same PAW files. A threshold shift is the vacuum step of a blank, which is the same stack with a layer of HfO₂, less this stack's.", "check_against_measurements": "This method missed its check: for six elements, differences between mean shifts were 0.32 V off, where 0.25 was allowed and predicting no change gives 0.44. That supports a large change's direction, and not its size. The other quantities are unchecked. No measured shift was compared for Ga. Measured with Ti alone, in other stacks: about +0.25 V for 1 nm of its oxide (Maeng et al., Applied Physics Letters 96, 082905, 2010).", "limits": "There is no silicon channel, gate metal or fixed charge, and the layer was put at the interface by hand. The potentials have no explicit long-range electrostatics. PET-MAD's energies favour large dipoles more than r²SCAN's do, so it probably exaggerates differences between layers. The slab's free faces can set its gap. The melt's height is fixed by an assumed volume for each oxide, which the added thickness mostly repeats.", "note": "This is one small glass. Its step scatters from glass to glass by 0.6 to 1.2 V, depending on the layer, so only the mean of many is a prediction. A state's shares are as the DFT code divides it among the atoms, and another division would give other shares.", "zero_of_the_shifts": "The blank only adds HfO₂ to HfO₂, which should shift nothing, yet its vacuum step lies 0.26 ± 0.05 V from that of the stack with no layer, for an unknown cause. So the zero of these shifts is unsure by about that much, and those from the blank were mostly more negative than the measured ones.", "threshold_shift_of_all_cells_V": {"mean": 0.102, "standard_error": 0.063, "cells": 127, "mean_from_the_stack_with_no_layer": 0.364}, "r2SCAN": {"vacuum_step_hafnia_less_silica_eV": -0.951, "slab_gap_eV": 3.243, "highest_filled_state_shares": {"O": 0.95, "Si": 0.0, "Hf": 0.05, "Ga": 0.0, "Ti": 0.0}, "lowest_empty_state_shares": {"O": 0.22, "Si": 0.0, "Hf": 0.06, "Ga": 0.0, "Ti": 0.71}, "threshold_shift_V": -0.739, "largest_force_left_eV_per_angstrom": 0.13, "dopants": {"Ga": {"effective_coordination_number": 3.91, "oxygen_bond_angstrom": 1.861, "share_of_its_oxygens_on_Si": 0.47, "share_of_its_oxygens_on_Hf": 0.47}, "Ti": {"effective_coordination_number": 4.08, "oxygen_bond_angstrom": 1.843, "share_of_its_oxygens_on_Si": 0.12, "share_of_its_oxygens_on_Hf": 0.76}}, "Si_O_Si_bridges": 42, "oxygens_on_one_Si": 12, "O_O_bonds": 0}, "structure_from_the_learned_potentials": {"cell_angstrom": [10.5, 10.5, 29.0], "elements": "O O O O O O O O O Si O O Si Si O Si Si Si O O O O O O O Si O O O O O Si O O O O O O O O O O Si Si Si O Si O O O Si O O O Si Si O O Si Si Si O Si O Si Si O O Si O Si Si O Hf O O O O O O O Hf Hf O O O Hf Hf O Hf O O O Hf Hf O Hf O O O Hf O O O O O O Hf O O O O Hf O O Hf O Hf Hf O O O O Hf O Hf O O O O O Hf O Hf Hf O Hf Hf O Hf O Hf O O O O Ga O O Ga O Ti Ga Ga O Ti O O Ti O O O O Ti O O", "tags": "1001000100101011101011011101100011011110001100100000001011101111101100002221211212211121211222111111121212112122211111221221121112222212212221221111111111111111111111", "positions_angstrom": [[2.152, 2.659, 10.244], [7.977, 2.748, 7.017], [0.426, 9.484, 7.599], [2.732, 9.773, 12.538], [2.584, 2.646, 5.889], [4.185, 0.449, 6.351], [9.515, 9.741, 5.413], [1.702, 5.886, 10.048], [2.039, 4.202, 7.916], [7.746, 1.691, 8.213], [0.123, 9.904, 12.393], [6.371, 1.012, 7.756], [2.519, 1.226, 9.595], [0.568, 9.525, 5.973], [5.601, 5.078, 11.384], [5.226, 4.743, 9.762], [1.832, 6.002, 11.658], [9.56, 9.828, 8.387], [6.326, 10.457, 10.485], [1.297, 8.131, 5.476], [8.508, 5.938, 10.371], [4.0, 0.66, 9.831], [8.597, 4.931, 5.776], [6.7, 8.517, 15.386], [7.579, 2.168, 9.738], [1.341, 3.135, 11.559], [0.085, 3.268, 6.388], [9.702, 5.095, 15.932], [4.379, 8.703, 10.712], [8.351, 9.051, 7.632], [9.152, 0.88, 8.217], [5.559, 10.349, 7.009], [4.527, 3.405, 13.258], [8.582, 8.369, 12.233], [2.138, 6.81, 7.651], [1.526, 0.218, 10.394], [9.557, 9.417, 9.955], [6.44, 2.318, 11.998], [1.505, 1.746, 12.584], [9.245, 4.48, 8.359], [2.243, 1.184, 8.042], [7.773, 6.522, 7.727], [9.235, 9.658, 11.539], [3.717, 8.514, 12.178], [9.147, 3.828, 6.851], [1.614, 5.299, 5.593], [5.3, 3.49, 11.828], [8.038, 7.598, 5.39], [1.598, 0.23, 5.64], [6.657, 4.666, 8.986], [1.607, 3.85, 6.397], [4.051, 5.562, 8.909], [10.165, 6.702, 6.756], [6.602, 9.758, 5.869], [7.161, 1.254, 11.008], [1.216, 6.734, 6.316], [3.095, 1.127, 14.995], [0.06, 3.549, 13.893], [4.989, 9.882, 9.778], [2.69, 1.112, 6.472], [9.303, 4.317, 14.558], [0.316, 6.402, 12.11], [5.307, 7.954, 14.756], [4.838, 8.564, 13.335], [1.484, 0.139, 12.003], [8.066, 5.465, 8.907], [4.702, 3.251, 10.276], [5.3, 6.363, 14.646], [8.619, 6.443, 6.354], [5.19, 9.317, 8.24], [2.451, 5.576, 8.664], [8.099, 9.102, 6.02], [5.453, 3.977, 21.793], [3.983, 7.478, 23.18], [2.688, 2.231, 23.555], [1.483, 5.676, 19.984], [5.13, 9.227, 23.606], [6.874, 5.779, 20.031], [2.459, 3.704, 15.101], [7.982, 3.979, 21.603], [1.559, 7.173, 17.841], [6.57, 5.727, 22.084], [1.319, 2.231, 22.08], [2.123, 4.462, 12.147], [9.207, 5.546, 18.996], [1.271, 4.157, 17.958], [1.32, 9.229, 22.078], [3.878, 5.103, 15.306], [10.381, 2.227, 23.607], [5.37, 5.611, 18.522], [4.005, 5.727, 19.942], [2.688, 9.232, 23.553], [2.686, 5.734, 23.554], [3.983, 0.478, 23.183], [8.031, 3.927, 19.531], [6.779, 2.11, 19.788], [0.07, 5.729, 17.571], [6.154, 1.1, 14.721], [4.893, 0.415, 17.45], [7.441, 1.699, 17.258], [8.568, 8.888, 15.915], [2.733, 7.479, 21.596], [6.694, 4.155, 18.032], [5.128, 5.727, 23.605], [9.353, 2.45, 19.249], [7.937, 5.73, 23.559], [8.837, 0.16, 15.169], [5.574, 2.393, 17.866], [0.203, 3.98, 21.794], [1.586, 8.995, 19.903], [0.204, 7.48, 21.792], [10.381, 9.229, 23.606], [9.234, 7.479, 23.186], [2.365, 1.195, 17.773], [4.003, 5.934, 17.101], [5.754, 9.019, 17.741], [9.833, 7.819, 14.891], [0.404, 9.094, 18.363], [3.982, 3.977, 23.184], [7.983, 0.479, 21.601], [6.651, 7.174, 17.917], [7.939, 2.231, 23.56], [7.984, 7.478, 21.601], [0.624, 2.189, 18.148], [1.634, 2.547, 19.929], [6.57, 2.23, 22.085], [7.7, 9.71, 17.643], [10.092, 0.376, 18.098], [6.708, 9.204, 19.805], [2.733, 0.48, 21.597], [5.455, 0.48, 21.793], [9.236, 0.478, 23.184], [0.204, 0.479, 21.789], [1.318, 5.731, 22.08], [2.773, 7.3, 19.595], [5.13, 2.228, 23.61], [6.571, 9.229, 22.083], [8.272, 0.446, 19.242], [5.457, 7.478, 21.792], [9.233, 3.978, 23.187], [7.939, 9.232, 23.558], [8.063, 7.564, 19.406], [2.73, 3.98, 21.599], [10.38, 5.73, 23.608], [8.127, 3.247, 14.808], [8.424, 0.56, 11.734], [4.673, 2.137, 14.623], [1.84, 9.355, 16.681], [2.902, 7.101, 12.138], [2.672, 7.657, 16.352], [4.182, 3.544, 18.795], [7.722, 1.568, 15.44], [9.485, 5.042, 11.564], [9.553, 7.235, 13.256], [4.226, 8.249, 18.695], [1.344, 2.466, 14.691], [10.323, 3.5, 11.191], [4.324, 8.602, 15.986], [2.595, 4.106, 19.625], [0.4, 2.116, 16.129], [8.836, 5.408, 13.348], [2.424, 6.459, 15.056], [4.918, 3.25, 16.111], [3.146, 0.206, 16.609], [9.509, 7.748, 17.612], [9.325, 9.166, 19.764]]}, "structure_after_r2SCAN": {"cell_angstrom": [10.5, 10.5, 29.0], "elements": "O O O O O O O O O Si O O Si Si O Si Si Si O O O O O O O Si O O O O O Si O O O O O O O O O O Si Si Si O Si O O O Si O O O Si Si O O Si Si Si O Si O Si Si O O Si O Si Si O Hf O O O O O O O Hf Hf O O O Hf Hf O Hf O O O Hf Hf O Hf O O O Hf O O O O O O Hf O O O O Hf O O Hf O Hf Hf O O O O Hf O Hf O O O O O Hf O Hf Hf O Hf Hf O Hf O Hf O O O O Ga O O Ga O Ti Ga Ga O Ti O O Ti O O O O Ti O O", "tags": "1001000100101011101011011101100011011110001100100000001011101111101100002221211212211121211222111111121212112122211111221221121112222212212221221111111111111111111111", "positions_angstrom": [[2.161, 2.653, 10.244], [7.977, 2.748, 7.017], [0.426, 9.484, 7.599], [2.704, 9.774, 12.456], [2.584, 2.646, 5.889], [4.185, 0.449, 6.351], [9.515, 9.741, 5.413], [1.648, 5.824, 10.024], [2.039, 4.202, 7.916], [7.746, 1.691, 8.213], [0.091, 9.879, 12.372], [6.371, 1.012, 7.756], [2.505, 1.219, 9.593], [0.568, 9.525, 5.973], [5.537, 5.028, 11.379], [5.219, 4.728, 9.742], [1.747, 5.976, 11.632], [9.56, 9.828, 8.387], [6.31, 10.434, 10.472], [1.297, 8.131, 5.476], [8.488, 5.94, 10.369], [3.977, 0.642, 9.849], [8.597, 4.931, 5.776], [6.765, 8.227, 14.961], [7.571, 2.157, 9.74], [1.288, 3.123, 11.518], [0.085, 3.268, 6.388], [9.555, 4.967, 15.881], [4.342, 8.67, 10.65], [8.351, 9.051, 7.632], [9.152, 0.88, 8.217], [5.559, 10.349, 7.009], [4.374, 3.292, 13.159], [8.536, 8.343, 12.207], [2.138, 6.81, 7.651], [1.467, 0.219, 10.342], [9.531, 9.406, 9.949], [6.386, 2.289, 11.975], [1.426, 1.724, 12.518], [9.245, 4.48, 8.359], [2.243, 1.184, 8.042], [7.773, 6.522, 7.727], [9.194, 9.632, 11.534], [3.646, 8.483, 12.098], [9.147, 3.828, 6.851], [1.614, 5.299, 5.593], [5.234, 3.433, 11.767], [8.038, 7.598, 5.39], [1.598, 0.23, 5.64], [6.657, 4.666, 8.986], [1.607, 3.85, 6.397], [4.051, 5.562, 8.909], [10.165, 6.702, 6.756], [6.602, 9.758, 5.869], [7.138, 1.231, 10.998], [1.216, 6.734, 6.316], [2.855, 1.01, 14.884], [-0.123, 3.466, 13.781], [4.969, 9.869, 9.771], [2.69, 1.112, 6.472], [9.137, 4.229, 14.492], [0.236, 6.364, 12.084], [5.287, 7.715, 14.585], [4.742, 8.458, 13.257], [1.434, 0.121, 11.948], [8.066, 5.465, 8.907], [4.702, 3.216, 10.193], [5.246, 6.131, 14.398], [8.619, 6.443, 6.354], [5.19, 9.317, 8.24], [2.451, 5.576, 8.664], [8.099, 9.102, 6.02], [5.152, 3.805, 21.609], [3.682, 7.306, 22.997], [2.387, 2.059, 23.372], [1.134, 5.55, 19.774], [4.829, 9.056, 23.422], [6.59, 5.649, 19.853], [2.222, 3.587, 15.089], [7.682, 3.807, 21.419], [1.469, 6.942, 17.594], [6.269, 5.556, 21.9], [1.018, 2.059, 21.897], [2.054, 4.445, 12.15], [8.924, 5.402, 18.873], [1.045, 3.94, 17.827], [1.019, 9.058, 21.894], [3.768, 4.879, 14.952], [10.08, 2.056, 23.423], [5.152, 5.696, 18.291], [3.673, 5.394, 19.611], [2.388, 9.06, 23.369], [2.386, 5.562, 23.371], [3.682, 0.306, 22.999], [7.688, 3.78, 19.354], [6.496, 1.968, 19.612], [-0.09, 5.577, 17.539], [5.956, 0.902, 14.523], [4.582, 0.224, 17.35], [7.164, 1.556, 17.078], [8.409, 8.789, 15.774], [2.432, 7.308, 21.412], [6.295, 4.051, 17.904], [4.827, 5.555, 23.422], [9.029, 2.301, 19.04], [7.637, 5.558, 23.376], [8.629, 0.072, 15.035], [5.297, 2.25, 17.704], [-0.098, 3.808, 21.61], [1.363, 8.793, 19.689], [-0.097, 7.308, 21.609], [10.081, 9.057, 23.422], [8.933, 7.307, 23.002], [1.919, 0.795, 17.694], [3.875, 5.627, 16.78], [5.541, 8.925, 17.768], [9.832, 7.799, 14.856], [0.269, 8.998, 18.119], [3.681, 3.805, 23.0], [7.682, 0.307, 21.418], [6.566, 7.111, 17.718], [7.639, 2.059, 23.377], [7.684, 7.306, 21.418], [0.301, 2.011, 18.002], [1.261, 2.324, 19.787], [6.27, 2.058, 21.902], [7.44, 9.573, 17.458], [9.791, 0.194, 17.88], [6.446, 9.093, 19.654], [2.432, 0.308, 21.413], [5.154, 0.308, 21.61], [8.935, 0.306, 23.001], [-0.096, 0.307, 21.606], [1.018, 5.559, 21.896], [2.498, 7.052, 19.432], [4.829, 2.056, 23.427], [6.27, 9.057, 21.899], [8.028, 0.287, 19.078], [5.156, 7.306, 21.609], [8.932, 3.807, 23.004], [7.638, 9.06, 23.375], [7.944, 7.366, 19.242], [2.43, 3.808, 21.416], [10.08, 5.558, 23.424], [7.936, 3.178, 14.712], [8.395, 0.543, 11.738], [4.473, 1.913, 14.464], [1.766, 9.068, 16.444], [2.807, 7.102, 12.023], [2.631, 7.378, 16.115], [3.718, 2.997, 18.662], [7.498, 1.461, 15.276], [9.429, 4.999, 11.557], [9.472, 7.19, 13.243], [4.16, 7.738, 18.579], [1.13, 2.366, 14.605], [10.289, 3.492, 11.096], [4.362, 8.289, 15.89], [2.32, 3.836, 19.422], [0.116, 1.997, 15.989], [8.727, 5.37, 13.31], [2.407, 6.315, 14.702], [4.72, 3.036, 15.918], [2.881, 0.044, 16.474], [9.395, 7.592, 17.526], [9.097, 9.034, 19.583]]}, "run_times": ["melt and quench of 2 cells with the learned potential PET-MAD, 64 runs (166 atoms): 3,446 to 5,649 s each on 4 vCPUs (AMD EPYC).", "r²SCAN relaxation, 128 runs (166 atoms): 92 to 744 s each on 16 vCPUs (AMD EPYC, Intel Xeon).", "HSE06 single point, 4 runs (166 atoms): 446 to 1,304 s each on 16 vCPUs (AMD EPYC, Intel Xeon)."]}